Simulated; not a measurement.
{"formula": "K4Na2Si6O15", "space_group": "C2/c", "property": "point defect", "of": {"defect": "Na on K's site", "site": ["K", "8f", 0.0634, 0.1257, 0.1686]}, "method": {"name": "r²SCAN supercell at one k-point, searched from several starting structures in PBEsol, corrected for its size, and set against HSE06's band edges", "program": "VASP 6.6.1, with our DFT code for the band edges and the permittivity, and pydefect 0.10.1 for the correction"}, "notes": ["An electron that might trap itself beside it wasn't sought. Only the nearest neighbours are listed, so longer bonds may be left out.", "The remaining notes are on the crystal's structure and ground state.", "The gap in r²SCAN is typically 20 to 30% too narrow, by our tests."], "caution": "Some of these results are doubtful; see the notes after them.", "values": {"stable_charges": null, "transition_levels": null, "formation_energy_with_fermi_level_at_valence_band_top_eV": null, "formation_energy_with_fermi_level_in_mid_gap_eV": null}, "structure": {"cell": {"a": 19.759, "b": 7.329, "c": 12.685, "beta": 117.91}, "sites": [["K", "8f", 0.0634, 0.1257, 0.1686], ["K", "8f", 0.2479, 0.3167, 0.1634], ["Na", "8f", 0.0813, 0.4121, 0.5904], ["Si", "8f", 0.0665, 0.2463, 0.887], ["Si", "8f", 0.1507, 0.1076, 0.5007], ["Si", "8f", 0.1746, 0.4531, 0.3856], ["O", "4e", 0, 0.7249, 0.25], ["O", "8f", 0.0422, 0.3157, 0.9815], ["O", "8f", 0.0867, 0.0254, 0.8961], ["O", "8f", 0.1321, 0.3089, 0.435], ["O", "8f", 0.1441, 0.1144, 0.6194], ["O", "8f", 0.1457, 0.3434, 0.9021], ["O", "8f", 0.1596, 0.4164, 0.2545], ["O", "8f", 0.234, 0.04, 0.5144]], "relaxed_in": "r²SCAN", "starting_structure": "a measured one from the Crystallography Open Database"}, "ground_state": {"method": "r²SCAN", "program": "our DFT code", "energy_above_hull_meV_per_atom": 4, "magnetic_order": "none"}, "notes_on_the_results": {"notes": ["Charges from +2 to −2 were calculated, in a supercell of 108 atoms whose images lie 10.5 Å apart. There, at one mean-value k-point, away from Γ, VASP relaxed 16 defect structures with PBEsol, and then, with r²SCAN, the best at each charge that the defect held. A relaxation stops, often at its first step in the second functional, once it is predicted to gain under 4 meV more in the first or 8 meV in the second, and that gain is counted. One that runs out of steps may have up to 50 meV left. The size correction (after Kumagai and Oba) uses a static permittivity of 5.1 to 6.9 by axis. Of two sites it is on the one that is lowest at a charge of 0, by 0.12 eV in PBEsol. Its other charges were started only there, and on another site its levels may differ.", "The band edges are HSE06's, by our DFT code, 6.0 eV apart. Aligned by the mean electrostatic potential, HSE06's valence-band top lies 0.82 eV below r²SCAN's, and its conduction-band bottom 0.27 eV above r²SCAN's, whose gap is 4.90 eV with the supercell's settings. Unless it is said below, a deep level stays put while those edges move, so its depth changes by that edge's shift.", "The defect's levels aren't settled, since at a charge of +2 a run didn't finish or didn't settle.", "The study goes on without counting those runs of the defect, so none of the numbers below is settled. That leaves no calculated state at a charge of +2, though one there may be stable. It may lie far lower, so any formation energy below may be far too high, and any charge beyond those that were calculated is a guess. As the Fermi level rises through the gap, the defect's charge goes from +1 to 0. (+1/0) lies 1.25 eV above the valence-band top and 4.73 eV below the conduction-band bottom: its hole traps itself on a single O (one with 3 Na and 1 Si neighbours). That comes from the closed shell's own orbital, counted from the band edge, which avoids the self-interaction that spreads such a carrier. This level moves with that edge, so HSE06's shift is no part of its depth. This study doesn't try the perfect crystal, which may trap a hole as deeply by itself.", "At a charge of 0, it has 3 O at 2.27 to 2.32 Å, where K had 5 O at 2.61 to 2.92 Å (of which 2 O are now 3.18 Å away), and lies 0.4 Å off the site. At a charge of +1 the defect has the trapped hole. 85% of its orbital is on one O. The O's bond to Si, of 1.58 Å, lengthens by 0.09 Å, and its 3 bonds to Na, of 2.27 to 2.37 Å, lengthen by between 0.07 and 0.78 Å. The O moves 0.42 Å relative to those neighbours.", "Formation energy, not settled: 0.20 eV with the Fermi level in mid-gap (−1.05 eV at the valence-band top and 0.20 eV at the conduction-band bottom), under the conditions of growth that favour the defect most, with chemical potentials, counted from the elements at 0 K, of −2.42 eV for Na and −2.39 eV for K, in equilibrium with solid KNaSi₂O₅ from the Materials Project and solid K₂Si₂O₅ (structure by analogy). Where the energy is below zero, the defect would form until it had moved the Fermi level. These energies put the crystal 4 meV per atom above its competing phases of other formulas, which is within the functional's error, so it is taken as level with them, which narrows the chemical potentials' range or fixes them.", "At a charge of +1 the defect can capture an electron from the conduction-band bottom, which frees 4.73 eV. Its luminescence isn't settled, since its levels aren't, so these numbers are only for information. The atoms then move, by 7.4 amu^½ Å in mass-weighted distance, and give 1.59 eV to phonons, so the emission peaks at 3.14 eV. Of that relaxation, 0.41 eV is the correction for the cell's size, mostly for the ions' polarisation beyond it. The motion and its forces are only those within the cell. By the forces that set off that motion, the phonons' mean energy is 79 meV, and so the Huang–Rhys factor is 20. That makes the band 0.83 eV wide at half its height in the cold, and 0.87 eV at 300 K. The two states' parabolas cross 1.6 eV up, which is the classical barrier to capture without light. Any error in HSE06's gap passes into these energies.", "At a charge of +2 at least one starting structure didn't settle, or rearranged the whole cell, and is left out."], "on_the_method": {"known_error": "This sort of defect wasn't checked systematically, but donors' levels deeper than 0.1 eV were 0.4 eV from measured ones on average, and anion vacancies' 0.6 eV; formation energies were 0.5 eV off for Schottky and Frenkel pairs, nearly all in halides, and a like calculation of neutral oxygen vacancies was 0.8 eV off."}}, "run_times": {"this_property": ["Our DFT code, r²SCAN single point (54 atoms, 16 k-points): 23 s on 4 vCPUs (AMD EPYC).", "Our DFT code, HSE06 single point with band energies (54 atoms, 12 k-points, bands at 2 k-points): 6.3 min on 32 vCPUs (Intel Xeon).", "Our DFT code, r²SCAN single point with band energies (54 atoms, 30 k-points, bands at 4 k-points): 27 s on 4 vCPUs (Intel Xeon 6975P-C).", "Our DFT code, r²SCAN DFPT Γ-point phonons, permittivity and Born charges with their ground state (54 atoms, 16 k-points, further k-points of its own for the field's response): 2.1 min on 16 vCPUs (AMD EPYC).", "pydefect, finite-size charge corrections, 19 runs: 2 to 3 s each on 4 vCPUs, summing to 44 s.", "Its runs, timed or not, include those on the perfect crystal, and any on an element, but not those behind its hull of competing phases."]}}